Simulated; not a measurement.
{"property": "XPS core-level shifts at a defect", "host": "rock-salt MgO", "formula": "MgO", "space_group": "Fm-3m", "defect": "Na on a site of Mg next to an interstitial H", "symbol": "Na_Mg–H_i(0)", "charge": 0, "series": ["Core-level shifts of Na in rock-salt MgO", "Core-level shifts of the host's atoms around a guest on a site of Mg next to an interstitial H in rock-salt MgO"], "method": "Every value is calculated by DFT, and not measured, in the plane-wave PAW program VASP 6.6.1. The cell has 160 sites, on a lattice from r²SCAN in our DFT code, with one mean-value k-point, a cutoff of 410 eV, a finer grid for the density than usual and the PAW files H, Mg_GW, Na_pv and O. The start is the lowest state of this charge in an earlier search of many sites, shapes and spins, in r²SCAN and HSE06. Its relaxation is in the meta-GGA r²SCAN, as a closed shell. That state's bonds, charges and core levels are used to choose at most three atoms, within 5.5 Å of the defect. On that structure, r²SCAN, the screened hybrid HSE06 and the GGA PBEsol give each one's binding energy as the difference of two total energies (ΔSCF), without and with a whole core hole. Its electron leaves the cell, the valence electrons relax, and the atoms and the other core electrons are held. The hole has no spin, and there is no spin–orbit coupling. Such an energy holds a constant of the PAW file, so only its shift is given, from a reference in the same supercell. Our own code aligns each cell with the perfect one by its far atoms' core levels, and takes out the potential of a charged defect's images, as Kumagai and Oba's point charges (Phys. Rev. B 89, 195205) in the crystal's calculated static permittivity. Bader charges are from critic2, with the smooth valence density summed in the whole density's basins, so they can differ from all-electron ones. The warm-ups start from neutral atoms' density, which in a charged cell draws a harmless warning from VASP's mixer (BRMIX).", "definitions": "A positive shift is to a higher binding energy. It's that between two peaks of one sample, with one Fermi level, in the limit of few defects. A defect that moves the Fermi level also moves all the peaks together, which isn't counted. A charged defect's own potential is counted, with no screening by free carriers or by a nearby defect of the other sign. The initial-state part is from the Kohn–Sham core level in the ground state, and the screening part is the rest, which is negative where the electrons screen the hole better than at the reference. The final state is the one that an SCF with a closed shell reached, and there are no satellites, widths or intensities. Few atoms lie beside a dilute defect, so a shift doesn't show that its peak could be seen. A small v is a vacancy.", "lab_check": "This method missed its lab check, whose mark was a mean miss of 25%. On 36 shifts of a host's atom with one or two known bonds changed, r²SCAN's mean miss was 0.63 eV, or 56% of the measured shifts' mean size (59% in HSE06 and 52% in PBEsol). Of the 34 that were measured at 0.3 eV or more, it gave 33 the right sign and 1 almost no shift, but it gave the smaller shift of Si–H in silicon the wrong sign. All are lines of O, C, Si, Ge or As, so no metal's line was checked, and none was measured at a lone defect in a bulk crystal. They are of the same bond at a surface, at an interface or in a film, where its strain, screening and charge differ. Our shift was too large in 13 of the 14 where our defect was charged (mostly O–H), and too small in 15 of the 22 where it was neutral. On 6 shifts between two forms of a guest, mostly in heavily doped or implanted samples, r²SCAN's mean miss was 2.55 eV (89%), with every sign right. Most of that miss is from two shifts in SiO₂ between forms of opposite charge, which it made about 2.5 times too large.", "known_error": "In our tests in r²SCAN, a cell about twice as large moved 35 shifts at 16 charged defects by a mean 0.02 eV (1.5% of their mean size) and at most 0.08, and 12 shifts at 6 neutral ones by a mean 0.04 eV (6%) and at most 0.15, at a deep defect in silicon. A cutoff of 600 eV with harder PAW files for the light elements moved 20 shifts by a mean 0.01 eV (0.7%). Like atoms' core levels in the perfect cells differ by up to 0.04 eV, and mostly by under 0.01, so a shift of under 0.1 eV means little. Searching 61 defects again, with three times the random moves, found a lower state at 7 of their 183 stable charges (4%).", "notes": ["H has no core level.", "In our test on one pair of gas molecules, the frozen core of this PAW file for Mg made the Mg 2p shift 13% larger than all-electron ΔSCF's in PySCF."], "lines": [{"line": "Na 1s", "atom": "Na1", "which": "the defect's own Na", "neighbours_in_r²SCAN": "1 H at 1.79 Å and 6 O at 2.09 to 2.35 Å", "Bader_charge_in_r²SCAN_e": 0.81, "against": "the line of Na_Mg(-1) in the same crystal", "shift_eV": {"r²SCAN": 0.9, "HSE06": 0.9, "PBEsol": 0.88}, "agreement_between_methods": "The three methods agree on the sign. They span 0.02 eV, or 2% of their mean size.", "parts_in_r²SCAN_eV": {"initial_state": 0.98, "screening": -0.08}, "alignment_and_images_included_in_r²SCAN_eV": 0.39, "reference_sites_in_r²SCAN": [{"neighbours": "6 O at 2.22 Å", "Bader_charge_e": 0.82}]}, {"line": "O 1s", "atom": "O3", "which": "an O that is bonded to H, and is on or near a site of its own, 1.0 Å from the nearest part of the defect", "neighbours_in_r²SCAN": "1 H at 0.97 Å, 5 Mg at 2.09 to 2.29 Å and 1 Na at 2.35 Å", "Bader_charge_in_r²SCAN_e": -1.48, "against": "the line of O in the perfect crystal", "shift_eV": {"r²SCAN": 2.79, "HSE06": 2.8, "PBEsol": 2.55}, "agreement_between_methods": "The three methods agree on the sign. They span 0.25 eV, or 9% of their mean size.", "parts_in_r²SCAN_eV": {"initial_state": 2.35, "screening": 0.44}, "alignment_and_images_included_in_r²SCAN_eV": 0.01, "reference_sites_in_r²SCAN": [{"neighbours": "6 Mg at 2.10 Å", "Bader_charge_e": -1.67}]}, {"line": "Mg 2p", "atom": "Mg4", "which": "the Mg whose bonds the defect changes most, or one of several such, which is on or near a site of its own, 2.0 Å from the nearest part of the defect", "neighbours_in_r²SCAN": "6 O at 1.98 to 2.29 Å and 1 H at 2.00 Å", "Bader_charge_in_r²SCAN_e": 1.67, "against": "the line of Mg in the perfect crystal", "shift_eV": {"r²SCAN": 0.3, "HSE06": 0.3, "PBEsol": 0.27}, "agreement_between_methods": "The three methods agree on the sign. They span 0.03 eV, or 10% of their mean size.", "parts_in_r²SCAN_eV": {"initial_state": 0.33, "screening": -0.03}, "alignment_and_images_included_in_r²SCAN_eV": 0.01, "reference_sites_in_r²SCAN": [{"neighbours": "6 O at 2.10 Å", "Bader_charge_e": 1.67}]}], "structure_in_r²SCAN": {"shape": "One Na lies on a 6-fold site of Mg, with 1 H at 1.79 Å and 6 O at 2.09 to 2.35 Å. One H lies between the sites, with 1 O at 0.97 Å. Those two atoms are 1.79 Å apart.", "largest_force_eV_per_Å": 0.02, "triplet_above_the_closed_shell_at_this_structure_and_k_point_eV": 6.11, "nearest_and_most_shifted_atoms": {"columns": "atom, x, y and z (Å from the defect's middle), Bader charge (e), and initial-state shift (eV; Mg 2p, Na 1s and O 1s) from its own site in the perfect crystal, or for one of the defect's own atoms from its reference", "rows": ["Na1 0.263 0.819 0.254 +0.81 +0.98", "H2 -0.263 -0.819 -0.254 +0.56 –", "O3 0.208 -1.532 0.200 -1.48 +2.35", "Mg4 -2.077 -1.497 0.228 +1.67 +0.33", "Mg5 0.235 -1.495 -2.077 +1.67 +0.33", "O6 0.201 2.907 0.194 -1.65 -0.52", "O7 2.423 0.642 0.194 -1.65 -0.43", "O8 0.199 0.640 2.415 -1.65 -0.43", "O9 0.200 0.588 -1.982 -1.65 -0.22", "O10 -1.977 0.586 0.192 -1.65 -0.21", "O11 -1.877 -1.473 -1.882 -1.67 +0.20", "Mg12 -1.883 0.631 -1.890 +1.67 -0.06", "Mg13 0.193 -1.428 2.366 +1.67 +0.22", "Mg14 2.373 -1.426 0.189 +1.67 +0.21", "Mg15 0.199 2.756 2.295 +1.67 -0.03", "Mg16 2.302 2.758 0.193 +1.67 -0.03", "Mg17 0.185 -3.623 0.181 +1.68 +0.27", "Mg18 0.199 4.885 0.191 +1.67 -0.32"]}, "references": {"Na_Mg(-1)": "One Na lies on a 6-fold site of Mg, with 6 O at 2.22 Å."}, "primitive_cell_Å": ["2.1019 -2.1019 0.0000", "-2.1019 0.0000 -2.1019", "2.1019 2.1019 0.0000"], "supercell_matrix": [[1, 4, 5], [-1, -2, 3], [3, -2, -1]], "nearest_image_Å": 12.6}, "run_times": ["r²SCAN relaxation in VASP, with core levels and a triplet's single point, 2 runs (160 to 161 atoms): 269 to 368 s each on 16 vCPUs (AMD EPYC, Intel Xeon).", "r²SCAN relaxation of the perfect cell in VASP, with core levels (160 atoms): 172 s on 16 vCPUs (AMD EPYC).", "r²SCAN single point in VASP, and its Bader charges in critic2, 3 runs (160 to 161 atoms): 252 to 406 s each on 16 vCPUs (AMD EPYC, Intel Xeon).", "r²SCAN single points without a core hole and with each, in VASP, from a semilocal warm-up, 4 runs (160 to 161 atoms): 284 to 772 s each on 16 vCPUs (AMD EPYC, Intel Xeon).", "HSE06 single point without a core hole, in VASP, from a semilocal warm-up, 3 runs (160 to 161 atoms): 612 to 738 s each on 16 vCPUs (AMD EPYC, Intel Xeon).", "HSE06 single point with a core hole, in VASP, from a semilocal warm-up, 6 runs (160 to 161 atoms): 431 to 887 s each on 16 vCPUs (AMD EPYC).", "PBEsol single points without a core hole and with each, in VASP, from a semilocal warm-up, 4 runs (160 to 161 atoms): 120 to 366 s each on 16 vCPUs (AMD EPYC, Intel Xeon).", "PBEsol single point without a core hole, in VASP, from a semilocal warm-up (160 atoms): 72 s on 16 vCPUs (AMD EPYC)."]}